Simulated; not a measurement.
{"material": "Ag(111) on TiAl-ended Ti₃AlC(111) (antiperovskite structure)", "family": "metal films on conducting carbides and nitrides", "design": {"metal": "Ag(111)", "substrate": "Ti3AlC(111):TiAl"}, "interface": "Ag(111) on TiAl-ended Ti₃AlC(111) (antiperovskite structure)", "metal_structure": "fcc", "model": "A clean film on a clean face, at 0 K. It is strained to a common cell with at least six of its atoms to a layer, and never to a smaller one or a multiple of that, even where the two lattices match, so it usually meets the face at many different sites. The work of adhesion is the work to part them, or twice the metal's surface energy if that is less. The contact angle follows from it by the Young–Dupré equation.", "method": "r²SCAN+rVV10 with PAW at 450 eV, in the DFT code. The learned potential PET-MAD searched for the face's reconstruction and the film's placing, and DFT relaxed the lowest that it found, with the ceramic's lower half held and the film's outer layers rigid. There is no dipole correction. Each material's crystal and surface energy, and an insulator's band edges, were calculated once beforehand, and aren't among this design's timed runs.", "check_against_measurements": {"summary": "The work of adhesion was compared with published wetting, mostly read at second hand (Samsonov 1980, Xiao 1996, Nicholas 1998, Frage 2002, and others). Nearly all is of liquid drops, whose works were divided by 0.78, the median ratio of the liquids' measured tensions to the calculated surface energies. Only six pairs on these crystals were scored, too few for a verdict. Changes between Ag, Cu, Co and Ni on TiN were 0.89 J/m² off, against 1.68 for predicting none. The one change of substrate was 2.7 J/m² off, against a single doubtful angle for Co on ZrN, so the least change is supported only for a change of metal. On TiN and TiC, Ag, Cu, Co and Sn came out 0.5 to 1.2 J/m² too high. Pairs that reacted in the laboratory or were disputed were left out, though some are allowed here, such as Co on TiC. The angle was not scored, and the height is unchecked. Those six are all on the rock salt structure. Two that were found later, Cu on Mo₂C and Ag on Ti₂SnC, were missed by 0.1 and 0.2 J/m². The second was calculated to wet fully, so its value is just twice silver's surface energy. The other structures are unchecked, as are films of Sb, Bi and compounds.", "properties": {"work of adhesion": {"bar": "missed, with an error in a change of 1.30 J/m² where at most 0.45 was allowed, on 4 independent changes where 8 were needed", "least_change_taken_as_resolved": "1.5 J/m²"}}}, "warnings": ["This face's ending names its highest atoms, or an ionic crystal's highest cation, which needn't make up its whole outer plane."], "work_of_adhesion_J_per_m2": 2.48, "work_to_part_J_per_m2": 2.96, "work_to_part_before_sides_relax_J_per_m2": 3.05, "work_to_part_by_PET_MAD_J_per_m2": 2.38, "given_back_as_sides_relax_J_per_m2": {"film": 0.04, "ceramic": 0.04}, "contact_angle_degrees": 0, "metal_surface_energy_J_per_m2": 1.24, "ceramic_surface_energy_mean_of_both_faces_J_per_m2": 2.89, "first_layer_above_highest_ceramic_atom_angstrom": 2.4, "first_layer_to_nearest_ceramic_atom": {"Ag–Ti": {"least_angstrom": 2.64, "mean_angstrom": 2.81, "film_atoms": 13, "film_atoms_near_the_least": 11, "near_means_within_angstrom": 0.35}, "Ag–Al": {"least_angstrom": 2.57, "mean_angstrom": 3.2, "film_atoms": 13, "film_atoms_near_the_least": 4, "near_means_within_angstrom": 0.35}, "Ag–C": {"least_angstrom": 3.61, "mean_angstrom": 4.14, "film_atoms": 13, "film_atoms_near_the_least": 3, "near_means_within_angstrom": 0.35}}, "in_the_top_angstrom_of_a_cell_of_the_bare_face": "1 Al and 3 Ti", "area_angstrom2": 89.9, "film_principal_strains": [-0.0192, -0.0192], "angle_as_laid_between_film_shortest_in_plane_bond_and_face_shortest_repeat_degrees": 16.1, "k_mesh": [3, 3, 1], "crystals": ["Ti₃AlC is indexed in Pm-3m, with a = 4.160 Å, as DFT relaxed it. It started from the Materials Project's entry mp-3271, which PET-MAD relaxed first."], "structure_relaxed_by_PET_MAD": {"cell_angstrom": [[0.0, 10.191, 0.0], [-8.826, 5.095, 0.0], [0.0, 0.0, 28.869]], "elements": ["Ti", "Ti", "Ti", "Ti", "Ti", "Ti", "Ti", "Ti", "Ti", "Al", "Al", "Al", "C", "C", "C", "Ti", "Ti", "Ti", "Ti", "Ti", "Ti", "Ti", "Ti", "Ti", "Al", "Al", "Al", "C", "C", "C", "Ti", "Ti", "Ti", "Ti", "Ti", "Ti", "Ti", "Ti", "Ti", "Al", "Al", "Al", "C", "C", "C", "Ti", "Ti", "Ti", "Ti", "Ti", "Ti", "Ti", "Ti", "Ti", "Al", "Al", "Al", "C", "C", "C", "Ag", "Ag", "Ag", "Ag", "Ag", "Ag", "Ag", "Ag", "Ag", "Ag", "Ag", "Ag", "Ag", "Ag", "Ag", "Ag", "Ag", "Ag", "Ag", "Ag", "Ag", "Ag", "Ag", "Ag", "Ag", "Ag", "Ag", "Ag", "Ag", "Ag", "Ag", "Ag", "Ag", "Ag", "Ag", "Ag", "Ag", "Ag", "Ag", "Ag", "Ag", "Ag", "Ag", "Ag", "Ag", "Ag", "Ag", "Ag", "Ag", "Ag", "Ag", "Ag"], "positions_angstrom": [[-1.397, 0.88, 13.673], [-4.485, 5.779, 13.663], [-7.294, 11.085, 13.655], [-2.789, 3.438, 13.668], [-5.952, 8.513, 13.66], [-0.025, 8.518, 13.67], [-4.374, 10.933, 13.659], [-7.353, 5.898, 13.691], [-1.601, 6.072, 13.653], [-5.862, 3.308, 13.672], [0.043, 3.474, 13.675], [-2.996, 8.504, 13.697], [-2.921, 11.895, 12.55], [-5.895, 6.777, 12.535], [-0.017, 6.8, 12.544], [-4.404, 2.547, 11.354], [-7.363, 7.634, 11.34], [-1.46, 7.653, 11.31], [-5.896, 5.093, 11.316], [-8.845, 10.196, 11.35], [-2.916, 10.194, 11.345], [-7.368, 12.741, 11.336], [-1.472, 2.54, 11.314], [-4.403, 7.626, 11.365], [0.005, 0.004, 11.355], [-2.948, 5.096, 11.353], [-5.881, 10.192, 11.359], [-5.88, 3.386, 10.129], [0.003, 3.406, 10.128], [-2.952, 8.494, 10.131], [-7.355, 4.246, 8.925], [-1.471, 4.246, 8.925], [-4.413, 9.342, 8.925], [-5.884, 11.889, 8.925], [-0.0, 1.698, 8.925], [-2.942, 6.794, 8.925], [-4.413, 4.246, 8.925], [-7.355, 9.342, 8.925], [-1.471, 9.342, 8.925], [-2.942, 1.698, 8.925], [-5.884, 6.794, 8.925], [0.0, 6.794, 8.925], [-0.0, 0.0, 7.68], [-2.942, 5.096, 7.68], [-5.884, 10.191, 7.68], [-1.479, 11.044, 6.455], [-4.421, 5.949, 6.455], [-7.363, 11.044, 6.455], [-2.943, 3.39, 6.454], [-5.885, 8.485, 6.454], [-0.001, 8.485, 6.454], [-4.407, 11.045, 6.453], [-7.349, 5.95, 6.453], [-1.465, 5.95, 6.453], [-5.884, 13.588, 6.577], [-0.0, 3.397, 6.577], [-2.942, 8.492, 6.577], [-2.943, 1.7, 5.5], [-5.884, 6.795, 5.5], [-0.001, 6.795, 5.5], [-9.379, 17.891, 16.058], [-8.673, 15.228, 16.118], [-7.987, 12.459, 16.144], [-7.279, 19.873, 16.09], [-6.555, 17.212, 16.171], [-12.125, 18.779, 16.3], [-11.456, 16.038, 16.168], [-10.629, 13.259, 16.04], [-9.961, 20.599, 16.206], [-5.948, 14.534, 16.056], [-14.168, 16.846, 16.108], [-13.371, 24.269, 16.064], [-12.603, 21.537, 16.227], [-8.865, 19.511, 18.59], [-8.2, 16.787, 18.561], [-7.525, 14.054, 18.556], [-6.86, 11.298, 18.577], [-6.154, 18.752, 18.578], [-11.586, 20.323, 18.652], [-10.909, 17.569, 18.603], [-10.239, 14.83, 18.561], [-9.565, 22.282, 18.572], [-14.305, 21.099, 18.586], [-13.666, 18.356, 18.615], [-12.967, 15.624, 18.578], [-12.267, 23.089, 18.585], [-8.429, 21.1, 21.016], [-7.75, 18.356, 21.016], [-7.071, 15.612, 21.016], [-6.392, 12.869, 21.016], [-5.713, 10.125, 21.016], [-11.144, 21.884, 21.016], [-10.465, 19.14, 21.016], [-9.786, 16.396, 21.016], [-9.108, 13.653, 21.016], [-13.86, 22.668, 21.016], [-13.181, 19.924, 21.016], [-12.502, 17.18, 21.016], [-11.823, 14.437, 21.016], [-9.334, 17.964, 23.369], [-8.655, 15.221, 23.369], [-7.976, 12.477, 23.369], [-7.297, 19.924, 23.369], [-6.618, 17.18, 23.369], [-12.049, 18.748, 23.369], [-11.371, 16.004, 23.369], [-10.692, 13.261, 23.369], [-10.013, 20.708, 23.369], [-5.94, 14.437, 23.369], [-14.086, 16.788, 23.369], [-13.407, 24.236, 23.369], [-12.728, 21.492, 23.369]]}, "structure_relaxed_by_DFT": {"cell_angstrom": [[0.0, 10.191, 0.0], [-8.826, 5.095, 0.0], [0.0, 0.0, 28.869]], "elements": ["Ti", "Ti", "Ti", "Ti", "Ti", "Ti", "Ti", "Ti", "Ti", "Al", "Al", "Al", "C", "C", "C", "Ti", "Ti", "Ti", "Ti", "Ti", "Ti", "Ti", "Ti", "Ti", "Al", "Al", "Al", "C", "C", "C", "Ti", "Ti", "Ti", "Ti", "Ti", "Ti", "Ti", "Ti", "Ti", "Al", "Al", "Al", "C", "C", "C", "Ti", "Ti", "Ti", "Ti", "Ti", "Ti", "Ti", "Ti", "Ti", "Al", "Al", "Al", "C", "C", "C", "Ag", "Ag", "Ag", "Ag", "Ag", "Ag", "Ag", "Ag", "Ag", "Ag", "Ag", "Ag", "Ag", "Ag", "Ag", "Ag", "Ag", "Ag", "Ag", "Ag", "Ag", "Ag", "Ag", "Ag", "Ag", "Ag", "Ag", "Ag", "Ag", "Ag", "Ag", "Ag", "Ag", "Ag", "Ag", "Ag", "Ag", "Ag", "Ag", "Ag", "Ag", "Ag", "Ag", "Ag", "Ag", "Ag", "Ag", "Ag", "Ag", "Ag", "Ag", "Ag"], "positions_angstrom": [[-1.376, 0.868, 13.682], [-4.466, 5.786, 13.68], [-7.267, 11.078, 13.645], [-2.776, 3.441, 13.678], [-5.941, 8.536, 13.652], [-0.029, 8.54, 13.677], [-4.39, 10.934, 13.652], [-7.363, 5.882, 13.691], [-1.59, 6.073, 13.671], [-5.854, 3.32, 13.664], [0.046, 3.471, 13.671], [-2.992, 8.498, 13.69], [-2.919, 11.896, 12.574], [-5.883, 6.783, 12.563], [-0.006, 6.797, 12.567], [-4.396, 2.552, 11.345], [-7.35, 7.63, 11.329], [-1.448, 7.648, 11.302], [-5.892, 5.106, 11.305], [-8.836, 10.198, 11.339], [-2.915, 10.201, 11.332], [-7.369, 12.745, 11.323], [-1.472, 2.534, 11.303], [-4.4, 7.628, 11.352], [0.008, 0.002, 11.341], [-2.941, 5.095, 11.337], [-5.876, 10.19, 11.312], [-5.877, 3.389, 10.125], [0.007, 3.403, 10.123], [-2.948, 8.495, 10.126], [-7.355, 4.246, 8.925], [-1.471, 4.246, 8.925], [-4.413, 9.342, 8.925], [-5.884, 11.889, 8.925], [0.0, 1.698, 8.925], [-2.942, 6.794, 8.925], [-4.413, 4.246, 8.925], [-7.355, 9.342, 8.925], [-1.471, 9.342, 8.925], [-2.942, 1.698, 8.925], [-5.884, 6.794, 8.925], [0.0, 6.794, 8.925], [-0.0, 0.0, 7.68], [-2.942, 5.096, 7.68], [-5.884, 10.191, 7.68], [-1.479, 11.044, 6.455], [-4.421, 5.949, 6.455], [-7.363, 11.044, 6.455], [-2.943, 3.39, 6.454], [-5.885, 8.485, 6.454], [-0.001, 8.485, 6.454], [-4.407, 11.045, 6.453], [-7.349, 5.95, 6.453], [-1.465, 5.95, 6.453], [-5.884, 13.588, 6.577], [-0.0, 3.397, 6.577], [-2.942, 8.492, 6.577], [-2.943, 1.7, 5.5], [-5.884, 6.795, 5.5], [-0.001, 6.795, 5.5], [-9.386, 17.892, 16.01], [-8.693, 15.233, 16.087], [-8.022, 12.445, 16.09], [-7.301, 19.864, 16.03], [-6.554, 17.212, 16.105], [-12.158, 18.792, 16.256], [-11.475, 16.066, 16.118], [-10.65, 13.275, 16.002], [-9.988, 20.594, 16.18], [-5.985, 14.534, 16.014], [-14.198, 16.856, 16.047], [-13.373, 24.28, 16.011], [-12.62, 21.546, 16.202], [-8.861, 19.503, 18.524], [-8.199, 16.788, 18.484], [-7.534, 14.05, 18.48], [-6.874, 11.294, 18.498], [-6.155, 18.75, 18.5], [-11.591, 20.323, 18.589], [-10.911, 17.574, 18.528], [-10.25, 14.834, 18.485], [-9.577, 22.285, 18.5], [-14.309, 21.096, 18.513], [-13.684, 18.35, 18.548], [-12.977, 15.632, 18.504], [-12.273, 23.105, 18.521], [-8.427, 21.1, 20.908], [-7.748, 18.357, 20.908], [-7.07, 15.613, 20.908], [-6.391, 12.869, 20.908], [-5.712, 10.126, 20.908], [-11.143, 21.884, 20.908], [-10.464, 19.14, 20.908], [-9.785, 16.397, 20.908], [-9.106, 13.653, 20.908], [-13.858, 22.668, 20.908], [-13.18, 19.924, 20.908], [-12.501, 17.181, 20.908], [-11.822, 14.437, 20.908], [-9.332, 17.965, 23.261], [-8.654, 15.221, 23.261], [-7.975, 12.477, 23.261], [-7.296, 19.924, 23.261], [-6.617, 17.181, 23.261], [-12.048, 18.749, 23.261], [-11.369, 16.005, 23.261], [-10.69, 13.261, 23.261], [-10.011, 20.708, 23.261], [-5.938, 14.437, 23.261], [-14.085, 16.789, 23.261], [-13.406, 24.236, 23.261], [-12.727, 21.492, 23.261]]}, "work_of_adhesion_is_capped": "The calculated work to part is larger than the metal's own work of cohesion, so the work of adhesion is the latter. The work to part is the interface's, and a margin of under about 0.1 J/m² doesn't settle which would break first.", "run_times": ["search of a film's placings with PET-MAD (112 atoms): 53 s on 16 vCPUs (AMD EPYC).", "r²SCAN+rVV10 relaxation of a slab, 5 runs (52 to 112 atoms): 72 to 588 s each on 16 vCPUs (AMD EPYC, Intel Xeon)."]}